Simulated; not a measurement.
{"formula": "Y6SbP3Se2", "space_group": "C2/m", "property": "Mössbauer parameters", "of": {"nucleus": "121Sb"}, "method": {"name": "r²SCAN", "program": "dft", "known_error": "In our tests its isomer shifts missed 16 measured ones by 0.5 mm/s on average, and its quadrupole couplings missed 83 measured ones of various elements, three of them Sb's, by 10% in the median."}, "notes": ["The parameters are for atoms at rest. Velocities are for the γ ray of 37.13 keV. The coupling is eQVzz, for the ground level's tabulated quadrupole moment Q of −543 mb (Stone, IAEA, INDC(NDS)-0833, 2021).", "The isomer shift is against InSb, from the density at the nucleus by a straight line that is fitted to the measured shifts of 16 sites. In our tests that line put InSb itself at +0.47 mm/s, and not at zero. How well it ranks similar crystals hasn't been tested.", "Spin–orbit coupling is left out, which can move the gradients at and beside Sb. In our tests it moved some heavy elements' by next to nothing, and Bi's in Bi₂Se₃ by over half."], "caution": "Some of these results are doubtful; see the notes after them.", "values": {"sites": {"Sb": {"isomer_shift_mm_per_s": 1.54, "quadrupole_coupling_mm_per_s": -0.6, "Vzz_1e21_V_per_m2": 1.37, "asymmetry": 0.03, "Vzz_axis": "at 82° to its shortest bond (to Y)"}}}, "structure": {"cell": {"a": 17.929, "b": 4.079, "c": 8.248, "beta": 104.1}, "sites": [["Y", "4i", 0.1625, 0, 0.5947], ["Y", "4i", 0.1728, 0, 0.0734], ["Y", "4i", 0.4963, 0, 0.2651], ["Sb", "2a", 0, 0, 0], ["P", "2c", 0, 0, 0.5], ["P", "4i", 0.3329, 0, 0.1685], ["Se", "4i", 0.3314, 0, 0.6632]], "relaxed_in": "r²SCAN", "starting_structure": "a calculated one from the Alexandria database"}, "ground_state": {"method": "r²SCAN", "program": "dft", "energy_above_hull_meV_per_atom": 20, "magnetic_order": "none"}, "notes_on_the_results": {"notes": ["At Sb, a coarser mesh of k-points changes the quadrupole coupling by 0.03 mm/s.", "By Löwdin's projections, Sb's valence shell holds 1.49 s and 4.00 p electrons, of which the p orbital along the axis of Vzz holds 1.34 electrons, and the two across it 1.33 each on average. These counts move charge from anions to cations, so they compare only between sites with like neighbours, and to about 0.03 electron. In our tests an imbalance of under 0.2 electron followed the gradient poorly. In a few test crystals an s electron was worth about −19 mm/s of shift, and a p electron +1."]}, "run_times": {"this_property": ["r²SCAN single point with electric field gradients, 2 runs (12 atoms): 12 s (288 k-points) and 27 s (756 k-points) on 16 vCPUs (AMD EPYC).", "r²SCAN single point (12 atoms, 288 k-points): 17 s on 16 vCPUs (AMD EPYC).", "Together these used 15 vCPU-minutes."]}}